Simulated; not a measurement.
{"formula": "Ba2HoOsO6", "space_group": "Fm-3m", "property": "relaxed structure and formation energy", "method": {"name": "r²SCAN", "program": "our DFT code", "known_error": "On compounds of trivalent lanthanides with 4f in the core in our tests, it missed measured volumes by 1.5% and five formation enthalpies by 0.1 eV per atom on average. Its competing phases and elements may have used any of our builds. Put on one zero, their energies agreed within 0.13 meV per atom in nine of ten, but about one magnetic run in fifty ended in another state."}, "notes": ["A learned potential took the relaxation's first steps, and DFT finished it. No distortion of lower symmetry was looked for, except any that an order of spins or orbitals brings, so the crystal may be unstable against one.", "The values with spin–orbit coupling rest on a further run, with no atom moved and the spins started along c. All the others leave it out.", "The hull is built from a list of measured and predicted phases of these elements, in the same method. Most of those were relaxed by a learned potential and then loosely by DFT, which in a few left the potential's cell as it was.", "The formation energy is relative to bcc Ba, hcp Ho (taken without spin, though weak 5d moments would lower that metal by about 20 meV per atom in r²SCAN with 4f frozen), hcp Os and O₂ molecules.", "Our list of phases has no other structure of this formula, so none was compared.", "Ho is calculated as trivalent, with its 4f electrons held in the core, so their moment and levels are left out. Its PAW file is pslibrary's, regenerated with an added f projector that was set by agreement with VASP.", "Holding 4f in the core leaves false steps in formation energy from one lanthanide to the next. In our tests against measurement, and relative to La₂O₃, the sesquioxides in plain r²SCAN are bound too weakly by 0.4 eV for each Pr, 0.25 for Nd and 0.1 for Sm, and too strongly by up to 0.1 for Tb to Er and 0.2 for Tm. Gd's and Lu's, with 4f in the valence, are 0.15 and 0.2 too weak on that scale. The steps are smaller in alloys. The energy above the hull mostly cancels these steps. A frozen 4f shell overstates the lanthanides' contraction. In our r²SCAN tests against measured cells, insulators' volumes were typically 2% too large with Pr or Nd and 1 to 2% too small with Dy to Tm, against 0.5% too large with Y, La or Lu.", "Its gap is called direct or indirect in the zone of the magnetic cell, which is twice as large as the crystal's primitive cell and folds its bands.", "Its values with spin–orbit coupling are our DFT code's without it, plus the changes that VASP finds in r²SCAN, since our DFT code can't add it with our PAW files that hold 4f electrons in the core.", "The magnetic orders were compared without spin–orbit coupling, which is strong on Os, and can change which is lowest.", "r²SCAN can choose the wrong magnetic order, or give one to a crystal that really has none."], "caution": "Some of these results are doubtful; see the notes after them.", "structure": {"cell": {"a": 8.35}, "sites": [["Ba", "8c", 0.25, 0.25, 0.25], ["Ho", "4a", 0, 0, 0], ["Os", "4b", 0.5, 0.5, 0.5], ["O", "24e", 0.2646, 0, 0]], "relaxed_in": "r²SCAN", "before_relaxation": {"source": "a calculated one from the Open Quantum Materials Database", "space_group": "Fm-3m", "cell": {"a": 8.378}, "sites": [["Ba", "8c", 0.25, 0.25, 0.25], ["Ho", "4a", 0, 0, 0], ["Os", "4b", 0.5, 0.5, 0.5], ["O", "24e", 0.2637, 0, 0]]}}, "values": {"formation_energy_eV_per_atom": -2.799, "energy_above_hull_meV_per_atom": 0, "band_gap_eV": 0.71, "gap_is_direct": false, "least_direct_gap_eV": 0.98, "density_g_per_cm3": 8.28, "volume_Å3_per_atom": 14.56, "magnetic_order_without_4f_moments": "antiferromagnetic", "kind_of_order_is_decided_in_this_method": true, "net_moment_without_4f_moments_μB_per_formula_unit": 0.0, "formation_energy_with_spin_orbit_eV_per_atom": -2.791, "band_gap_with_spin_orbit_eV": 0.71, "dimensions_of_bonding": 3, "is_polar": false, "nearest_neighbours_Å": {"Os–O": 1.97, "Ho–O": 2.21, "Ba–O": 2.95}, "neighbours": {"Ba": "12 O at 2.95 Å [BaO₁₂ cuboctahedron]", "Ho": "6 O at 2.21 Å [HoO₆ octahedron]", "Os": "6 O at 1.97 Å [OsO₆ octahedron]", "O": "1 Os at 1.97 Å, 1 Ho at 2.21 Å and 4 Ba at 2.95 Å"}, "shortest_distances_of_other_pairs_Å": {"Ba–Ho": 3.62, "Ba–Os": 3.62}, "lowest_mixture_of_other_formulas": [{"formula": "Ba3Ho2OsO9", "space_group": "P-3m1", "share_of_atoms": 0.75, "formation_energy_eV_per_atom": -2.935, "structure_is_by_analogy": true}, {"formula": "Ba2OsO5", "space_group": "Pnma", "share_of_atoms": 0.15, "formation_energy_eV_per_atom": -2.258, "structure_is_by_analogy": true}, {"formula": "Ba2Os3O9", "space_group": "I23", "share_of_atoms": 0.087, "formation_energy_eV_per_atom": -1.839, "structure_is_by_analogy": true}, {"formula": "Os", "share_of_atoms": 0.013}], "energy_above_that_mixture_meV_per_atom": -98}, "notes_on_the_results": {"notes": ["Through its 12 O, Ba shares faces with 6 Ba, 4 Ho and 4 Os, and corners with 12 Ba. Through its 6 O, Ho shares faces with 8 Ba, and corners with 6 Os. Through its 6 O, Os shares faces with 8 Ba, and corners with 6 Ho.", "The relaxed crystal is itself among the listed phases, one built by analogy with a form of Ba₂YOsO₆.", "In VASP's r²SCAN, the gap with spin–orbit coupling is 0.76 eV, against 0.76 eV without it.", "Without a U, the gap in r²SCAN of a compound with moments on an open d shell can be several times too narrow."]}, "run_times": {"relaxation_and_ground_state": ["The learned potential PET-OMat, first guess at the structure, which DFT may not use (10 atoms): 14 s on 4 vCPUs (Intel Xeon).", "Our DFT code, r²SCAN single point, 10 runs: from 8 s (10 atoms, 5×5×5 k-mesh, light settings) to 30 s (20 atoms, 54 k-points, spin-polarised, light settings) on 4 vCPUs (Intel Xeon), summing to 2.9 min.", "Our DFT code, r²SCAN single point (20 atoms, 150 k-points, spin-polarised): 13 s on 16 vCPUs (Intel Xeon).", "Our DFT code, r²SCAN relaxation (10 atoms, 5×5×5 k-mesh, spin-polarised, 5 steps): 20 s on 4 vCPUs (Intel Xeon).", "Our DFT code, r²SCAN relaxation (20 atoms, 64 k-points, spin-polarised, 4 steps): 15 s on 16 vCPUs (Intel Xeon).", "Our DFT code, r²SCAN single point with band energies, 2 runs (20 atoms, 150 k-points, spin-polarised): 29 s (bands at 68 k-points) and 39 s (bands at 12 k-points) on 16 vCPUs (Intel Xeon)."]}}